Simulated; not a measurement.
{"formula": "CsKZrS3", "space_group": "C2/c", "property": "point defect", "of": {"defect": "K on Cs's site"}, "method": {"name": "HSE06 supercell at one k-point, with the atoms held where r²SCAN+rVV10 left them after a search in PBEsol, and corrected for its size", "program": "VASP 6.6.1, with our DFT code for the band gap and the permittivities, and pydefect 0.10.1 for the correction"}, "notes": ["Charges from +2 to −2 were calculated, in a supercell of 48 atoms whose images lie 11.3 Å apart. There, at one mean-value k-point, away from Γ, VASP relaxed 17 defect structures with PBEsol, and then, with r²SCAN+rVV10, the best at each charge that the defect held. A relaxation stops, often at its first step in the second functional, once it is predicted to gain under 4 meV more in the first or 8 meV in the second, and that gain is counted. One that runs out of steps may have up to 50 meV left. The size correction (after Kumagai and Oba) uses a static permittivity of 7.5 to 14.9 by axis.", "An electron that might trap itself beside it wasn't sought. This K has no valence electron left to give once the defect's charge is 0, so at +2 the further holes are on the host's atoms. Only the nearest neighbours are listed, so longer bonds may be left out.", "The remaining notes are on the crystal's structure and ground state.", "The gap in r²SCAN+rVV10 is typically 20 to 30% too narrow, by our tests."], "caution": "Some of these results are doubtful; see the notes after them.", "structure": {"cell": {"a": 7.427, "b": 14.812, "c": 6.937, "beta": 102.75}, "sites": [["Cs", "4e", 0, 0.2561, 0.25], ["K", "4e", 0, 0.5879, 0.25], ["Zr", "4e", 0, 0.9522, 0.25], ["S", "4e", 0, 0.792, 0.25], ["S", "8f", 0.2179, 0.0408, 0.5029]], "relaxed_in": "r²SCAN+rVV10", "starting_structure": "a calculated one from the Alexandria database"}, "values": {"host_band_gap_eV": 3.0, "stable_charges": null, "transition_levels": [{"charges": "+2/0", "above_valence_band_eV": null, "below_conduction_band_eV": null}]}, "ground_state": {"method": "r²SCAN+rVV10", "program": "our DFT code", "energy_above_hull_meV_per_atom": 22, "magnetic_order": "none"}, "notes_on_the_results": {"notes": ["VASP then ran HSE06 on four of the defect's structures and on the perfect cell, with the atoms held. Those are the states that were stable in r²SCAN or might become so, and the hybrid hasn't tested any other charge. The valence-band top is the perfect cell's highest level, moved by r²SCAN's step from its k-point to the true top, and the gap of 3.0 eV is HSE06's by our DFT code.", "The study in r²SCAN has these doubts. A hole traps itself beside it by 0.47 eV, and in the perfect crystal by 0.39 eV, so the defect hardly binds it, and the energy and levels at a charge of +1 aren't counted. Whether a charge more positive than 0 is stable isn't known, since that turns on an energy that this method can't give. The hybrid ran only on its structures, so a level beside a charge of +1 isn't settled here either.", "As the Fermi level rises through the gap, the defect's charge seems to go from +2 to 0. (+2/0) isn't settled, and came out 0.47 eV above the valence-band top and 2.53 eV below the conduction-band bottom. It takes more than one electron at once (negative U), and there the charge +1 lies 0.30 eV higher. No negative state was found to be stable in the gap.", "Counting from the valence-band top, the study from r²SCAN+rVV10's energies, in the same gap, has (+2/+1) unsettled at 0.21 eV; (+1/0) at 0.47 eV. That study's energy at a charge of +1 isn't plain r²SCAN's, whose self-interaction tends to spread a carrier. The trapped hole's energy is taken from its orbital, as calculated in the same structure without that carrier. Not all of that study's levels are settled.", "At a charge of 0, it has 6 S at 3.35 to 3.76 Å and 2 K at 4.32 Å, where Cs had 8 S at 3.54 to 3.85 Å and 2 K at 4.17 Å (of which 2 S are now 4.13 Å away), and lies 0.3 Å off the site. At a charge of +2, it has 7 S at 3.21 to 3.86 Å and 1 K at 3.69 Å, where Cs had 8 S at 3.54 to 3.85 Å and 2 K at 4.17 Å (of which 1 K is now 4.42 Å away and 1 S is now 4.17 Å away), and lies 0.5 Å off the site, and one S atom has moved 1.2 Å towards the defect's site, and two S have formed a bond of 2.11 Å.", "With self-interaction taken out, the study in r²SCAN traps a hole 0.47 eV from the valence-band top, at a charge of +1. Methods can differ by half an eV or more on such a carrier, even on one structure.", "HSE06 often makes so wide a gap too narrow, by a few tenths of an eV or, in the widest, by over 2 eV, so levels may lie further from one edge or both than is given, and one just inside the true gap may be missed."], "on_the_method": {"known_error": "This sort of defect wasn't checked systematically, but donors' levels deeper than 0.1 eV were 0.3 eV from measured ones on average, and anion vacancies' 0.5 eV."}}, "run_times": {"this_property": ["Our DFT code, r²SCAN single point, 2 runs (12 atoms): 10 s (24 k-points) and 27 s (120 k-points) on 4 vCPUs (Intel Xeon).", "Our DFT code, r²SCAN single point with band energies (12 atoms, 24 k-points, bands at 82 k-points): 7 s on 16 vCPUs (AMD EPYC).", "Our DFT code, r²SCAN single point with band energies, 2 runs (12 atoms): 17 s (60 k-points, bands at 4 k-points) and 24 s (24 k-points, bands at 40 k-points) on 4 vCPUs (Intel Xeon).", "Our DFT code, HSE06 single point with band energies (12 atoms, 24 k-points, bands at 2 k-points): 57 s on 16 vCPUs (AMD EPYC).", "Our DFT code, r²SCAN DFPT Γ-point phonons, permittivity and Born charges with their ground state (12 atoms, 45 k-points, further k-points of its own for the field's response): 44 s on 16 vCPUs (AMD EPYC).", "pydefect, finite-size charge corrections, 25 runs: 1 to 4 s each on 4 vCPUs (AMD EPYC), summing to 54 s.", "Its runs, timed or not, include those on the perfect crystal, and the semilocal search for the defect's structures."]}}